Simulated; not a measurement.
{"formula": "Sr2CaSe3", "space_group": "P-3m1", "property": "relaxed structure and formation energy", "method": {"name": "r²SCAN+rVV10", "program": "dft", "known_error": "On compounds with a large volume per atom in our tests, it missed measured formation enthalpies by 0.06 eV per atom and volumes by 1.7% on average. Its competing phases and elements may have used one too. Put on one zero, their energies agreed within 0.13 meV per atom in nine of ten, but about one magnetic run in fifty ended in another state."}, "notes": ["A learned potential took the relaxation's first steps, and DFT finished it. No distortion of lower symmetry was looked for, except any that an order of spins or orbitals brings, so the crystal may be unstable against one.", "The hull is built from a list of measured and predicted phases of these elements, in the same method. Most of those were relaxed by a learned potential and then loosely by DFT, which in a few left the potential's cell as it was.", "A label such as Se1 counts that element's sites, in the structure's order.", "The formation energy is relative to fcc Sr (ferromagnetic in r²SCAN+rVV10, unlike the real metal; the moments lower that metal by about 8 meV per Sr atom), fcc Ca and trigonal Se.", "Our list of phases has no other structure of this formula, so none was compared.", "The gap in r²SCAN+rVV10 is typically 20 to 30% too narrow, by our tests."], "values": {"formation_energy_eV_per_atom": -2.362, "energy_above_hull_meV_per_atom": 9, "cohesive_energy_eV_per_atom": 4.73, "band_gap_eV": 2.52, "gap_is_direct": false, "least_direct_gap_eV": 3.23, "density_g_per_cm3": 4.34, "volume_Å3_per_atom": 28.82, "magnetic_order": "none", "dimensions_of_bonding": 3, "is_polar": false, "nearest_neighbours_Å": {"Ca–Se": 3.0, "Sr–Se": 3.1}, "neighbours": {"Sr": "6 Se at 3.10 Å [SrSe₆ octahedron]", "Ca": "6 Se at 3.00 Å [CaSe₆ octahedron]", "Se1": "6 Sr at 3.10 Å", "Se2": "3 Ca at 3.00 Å and 3 Sr at 3.10 Å"}, "lowest_mixture_of_other_formulas": [{"formula": "SrSe", "space_group": "Fm-3m", "share_of_atoms": 0.667, "formation_energy_eV_per_atom": -2.388, "structure_is_from": "the Materials Project"}, {"formula": "CaSe", "space_group": "Fm-3m", "share_of_atoms": 0.333, "formation_energy_eV_per_atom": -2.337, "structure_is_from": "the Materials Project"}], "energy_above_that_mixture_meV_per_atom": 9}, "structure": {"cell": {"a": 4.334, "c": 10.627}, "sites": [["Sr", "2d", "1/3", "2/3", 0.328], ["Ca", "1a", 0, 0, 0], ["Se", "1b", 0, 0, 0.5], ["Se", "2d", "1/3", "2/3", 0.8446]], "relaxed_in": "r²SCAN+rVV10", "before_relaxation": {"source": "a calculated one from the Open Quantum Materials Database", "space_group": "P-3m1", "cell": {"a": 4.365, "c": 10.675}, "sites": [["Sr", "2d", "1/3", "2/3", 0.3277], ["Ca", "1a", 0, 0, 0], ["Se", "1b", 0, 0, 0.5], ["Se", "2d", "1/3", "2/3", 0.8453]]}}, "notes_on_the_results": {"notes": ["Through its 6 Se, Sr shares edges with 9 Sr and 3 Ca, and corners with 3 Sr (Sr–Se–Sr 180°) and 3 Ca. Through its 6 Se, Ca shares edges with 6 Sr and 6 Ca, and corners with 6 Sr.", "The relaxed crystal is itself among the listed phases, one from OQMD.", "No moments survive from a start with parallel spins.", "The band gap is indirect, from Γ to M. The least direct gap lies at M."]}, "run_times": {"relaxation_and_ground_state": ["The learned potential PET-MAD, first guess at the structure, which DFT may not use (6 atoms): 22 s on 4 vCPUs (AMD EPYC).", "r²SCAN+rVV10 single point, 2 runs (6 atoms): 9 s (81 k-points, spin-polarised) and 10 s (243 k-points) on 4 vCPUs (AMD EPYC).", "r²SCAN+rVV10 relaxation (6 atoms, 81 k-points, 5 steps): 10 s on 4 vCPUs (AMD EPYC).", "r²SCAN+rVV10 single point with band energies, 2 runs (6 atoms, 81 k-points): 7 s (bands at 11 k-points) and 11 s (bands at 58 k-points) on 4 vCPUs (AMD EPYC).", "Together these used 4.6 vCPU-minutes."]}}